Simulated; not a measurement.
{"formula": "Li2Hg2TeO6", "space_group": "C2/m", "property": "refractive index and optical absorption", "method": {"name": "r²SCAN by independent particles, moved to HSE06's gap, without excitons, local fields, phonons or spin–orbit coupling", "program": "dft", "known_error": "In our tests on 54 crystals with direct gaps over 1.2 eV, it missed the refractive index measured below the gap by 3% on average, while Abbe numbers were about a quarter too high, and absorption near the edge was often only half the measured."}, "notes": ["If p, d or f levels of Hg and Te form a band edge, spin–orbit coupling mixes them, which can brighten a weak or forbidden transition, though not one that parity forbids, and can shrink the spread between polarisations.", "The onsets share the error of HSE06's gap. In our tests on 150 semiconductors to which it gave 1 to 4 eV, HSE06 missed the measured gap by 0.3 eV on average, and was up to about 1 eV too narrow in ionic ones.", "Coordinates of k are in the reciprocal axes of the conventional cell.", "The remaining notes are on the crystal's structure and ground state.", "The gap in r²SCAN is typically 20 to 30% too narrow, by our tests."], "values": {"refractive_index_at_long_wavelengths": 2.01, "electronic_permittivity": 4.06, "refractive_index_at_589_nm": 2.07, "refractive_index_at_589_nm_by_polarisation": {"at 21° from a": 1.95, "along b": 1.96, "at 16° from c": 2.28}, "birefringence_at_long_wavelengths": 0.293, "birefringence_at_589_nm": 0.328, "abbe_number": 24, "onset_of_direct_absorption_at_1_per_μm_eV": 3.75, "onset_above_band_gap_eV": 0.46, "onset_of_direct_absorption_at_10_per_μm_eV": 4.49, "direct_absorption_at_589_nm_per_μm": 0, "efficiency_of_an_ideal_solar_cell_0.5_μm_thick_by_direct_absorption_percent": 0.3}, "structure": {"cell": {"a": 5.463, "b": 9.211, "c": 5.817, "beta": 94.27}, "sites": [["Li", "4g", 0, 0.3456, 0], ["Hg", "4h", 0, 0.1661, 0.5], ["Te", "2a", 0, 0, 0], ["O", "4i", 0.2796, 0, 0.8325], ["O", "8j", 0.154, 0.1576, 0.1937]], "relaxed_in": "r²SCAN", "starting_structure": "a calculated one from the Alexandria database"}, "ground_state": {"method": "r²SCAN", "program": "dft", "energy_above_hull_meV_per_atom": 37, "magnetic_order": "none"}, "notes_on_the_results": {"notes": ["Every transition is moved up by 1.04 eV, which makes the least direct gap 3.72 eV, as in HSE06. The band gap in HSE06 is 3.29 eV, and without phonons nothing is absorbed between the two.", "The transition across r²SCAN's least direct gap, at a point near k = (0.17, 0, 0.07), is weak: its Kane energy 2|p|²/m is 0.38 eV, as a mean over polarisations. The first transition at that point whose mean Kane energy is 1 eV or more lies 1.54 eV higher.", "Some polarisation reaches 1 per μm at 3.72 eV, and at 3.94 eV all of them do, a spread of 0.22 eV. The first polarisation lies at 28° from c and the last at 13° from a, 79° apart.", "Up to 11 eV, the mean ε₂, smoothed by 0.1 eV, has peaks of 3.8 at 6.3 eV, 4.2 at 7.3 eV and 3.8 at 10.3 eV."]}, "run_times": {"this_property": ["HSE06 single point with band energies (11 atoms, 63 k-points, bands at 8 k-points): 20 s on 16 vCPUs (Intel Xeon).", "r²SCAN single point with independent-particle optics (11 atoms, 108 k-points, 82 bands, k·p interpolation between the k-points): 60 s on 4 vCPUs (Intel Xeon).", "r²SCAN single point with independent-particle optics (11 atoms, 108 k-points, 1 k-point for the optics, 18 empty bands): 19 s on 4 vCPUs (Intel Xeon).", "Together these used 11 vCPU-minutes."]}}